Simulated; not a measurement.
{"material": "amorphous TiO₂", "defect": "Hf in place of Ti", "method": "These results are calculated by density functional theory, in the hybrid HSE06 unless a key names another functional. The film is modelled by 6 periodic cells, with no surface, which were chosen from 8 for a low energy and a wide gap. First the learned potential PET-MAD-S 1.6 quenched them from the melt at about 50 K/ps, with springs to keep hot anions from pairing. r²SCAN then aged each by keeping whichever of over 100 local disturbances lowered it, and r²SCAN+rVV10 relaxed it to zero stress. Plain r²SCAN then relaxed its atoms once more. Each site is a random Ti atom of a cell. The film only relaxes about the defect, and isn't melted or annealed with it, so an impurity that was there during growth may be bonded otherwise. Our plane-wave PAW DFT code relaxed each charge at fixed volume and spin, first in r²SCAN (500 eV) from distorted starts and from the neighbouring charges' structures, and then in HSE06 (450 eV) from the best of those, at Γ. Spin–orbit coupling and zero-point motion are left out. Charged cells have Kumagai and Oba's correction, and vertical levels that of Gake et al., both in our own code, with the film's dielectric constants from perturbation theory in r²SCAN, at Γ in one to three of its cells.", "known_error": "In our tests, mostly on vacancies, H and main-group guests in oxides and nitrides, a site's thermodynamic level in HSE06 moved by 0.05 eV in VASP at the same structures (root mean square), by 0.2 in a cell four times as large, and by 0.2 with 60% more starts, which moved a mean of six sites by 0.1. Most hardly moved, and a few by 1 eV or more. Those starts moved HSE06's vertical levels by 0.4 eV, and formation energies in both HSE06 and r²SCAN by 0.2, apart from two sites in Si₃N₄. Where we compared them, HSE06's gaps of such cells lay from about 1.5 eV under measured ones (SiO₂ and AlN) to about 1 over (Nb₂O₅), so whether a level near an edge is in a real film's gap isn't settled.", "check_against_measurements": "In HSE06, eleven vertical levels in amorphous oxides were 0.9 eV from measured absorption, photoemission and detrapping energies (root mean square), which misses our bar of 0.6, though an absorption also has the attraction that these leave out. The error in a change was 1.2 eV, against 2.1 for predicting none. HSE06's thermodynamic levels in two silicate glasses failed against redox potentials in melts: under 80% of pairs were in order, and changes were worse than predicting none. A melt compensates each charge and these cells don't, and the errors follow the defect's charge, by about 1 eV for each unit.", "definitions": "A level is the Fermi level at which two relaxed charges are equal in energy, whatever barrier lies between them. A vertical level keeps the atoms of its first charge, and has no attraction between electron and hole. Each method's edges are its own highest filled and lowest empty levels of the same cell with nothing added. They can be tail states, and they and the film's own traps can lie on the miscoordinated atoms that a fast quench leaves. U is the level at which a charge gains an electron less that at which it loses one. It is given only at sites where every carrier is on or beside the defect, and the spin on the Hf changes in both steps with no bond between anions made or broken, so its mean needn't be the difference of the mean levels. A carrier counts as spread if under about half of it lies in a sphere of 15 atoms' volume. So small a cell can't hold a shallow, hydrogen-like state. A state with no unpaired electron is spin-restricted. Each method has its own state of each charge, which is the lowest that it found, except that one with a spread carrier has to be 0.7 eV lower to count, and one with a carrier trapped elsewhere 0.5 eV. Charges that weren't tried can be lower, as the film itself can trap further carriers. A bond is any contact within 0.45 Å of the covalent radii's sum that no third atom bridges at over 80°. Formation energies have the Fermi level at the method's own valence edge, and exchange atoms with hcp Hf and ω-Ti. They leave out what the glass itself gained, where undoing the defect shows a gain. If the Hf held all the change, its formal valence would be the charge plus 4. An atom's spin or share is that in its Voronoi cell.", "charges_tried": ["+1", "0", "−1"], "site": "3 of 6", "place_angstrom": [10.1, 7.09, 2.41], "bonds_of_the_Ti_that_was_there_in_r2scan": "O at 1.90, O at 1.94, O at 1.95, O at 1.98, O at 2.03, O at 2.05 Å", "the_host_cells_atoms_by_number_of_bonds_in_r2scan": {"O": {"2": 15, "3": 51, "4": 6}, "Ti": {"5": 11, "6": 23, "7": 2}}, "structure_before_relaxing_made_from_the_r2scan_host": {"lattice_angstrom": [[10.487, 0.106, 0.014], [0.114, 10.981, 0.241], [0.017, 0.239, 10.713]], "positions_angstrom": {"O1": [6.76, 10.45, 10.22], "O2": [5.53, 4.83, 2.28], "O3": [4.77, 5.55, 10.15], "O4": [4.25, 8.07, 8.54], "O5": [6.57, 1.28, 1.33], "O6": [2.35, 3.66, 6.35], "O7": [2.44, 10.53, 4.53], "O8": [7.01, 5.62, 9.1], "O9": [0.89, 9.74, 0.11], "O10": [2.96, 9.18, 2.09], "O11": [5.14, 6.14, 7.32], "O12": [2.54, 11.28, 7.85], "O13": [1.26, 11.02, 2.43], "O14": [10.51, 5.24, 1.99], "O15": [5.25, 8.4, 5.93], "O16": [8.03, 5.24, 6.68], "O17": [10.33, 3.77, 10.89], "O18": [1.51, 1.32, -0.18], "O19": [10.34, 4.93, 7.31], "O20": [3.52, 6.74, 1.22], "O21": [10.3, 7.32, 6.8], "O22": [0.78, 2.41, 7.95], "O23": [7.03, 9.34, 4.1], "O24": [3.74, 6.77, 4.85], "O25": [6.07, 3.58, 7.82], "O26": [4.7, 3.18, 0.64], "O27": [0.74, 2.7, 3.22], "O28": [9.84, 6.08, 9.46], "O29": [2.83, 9.12, 6.83], "O30": [0.33, 7.08, 0.6], "O31": [8.21, 10.33, 1.95], "O32": [8.21, 3.77, 2.57], "O33": [4.35, 1.87, 6.59], "O34": [9.52, 1.55, 1.7], "O35": [2.28, 6.34, 6.64], "O36": [9.49, 0.78, 10.05], "O37": [1.32, 7.17, 3.48], "O38": [3.7, 0.89, 0.93], "O39": [1.83, 5.41, 9.43], "O40": [3.73, 10.24, 10.18], "O41": [3.15, 4.97, 3.31], "O42": [10.23, 10.97, 6.58], "O43": [1.46, 1.49, 5.5], "O44": [0.58, 9.13, 5.17], "O45": [6.75, 1.93, 5.93], "O46": [3.51, 2.12, 3.72], "O47": [2.32, 4.02, 0.86], "O48": [6.95, 8.31, 8.52], "O49": [8.75, 9.08, 10.48], "O50": [0.47, 4.95, 4.96], "O51": [6.54, 6.06, 4.81], "O52": [5.69, 9.83, 1.75], "O53": [7.14, 3.56, 0.11], "O54": [5.52, 7.39, 3.0], "O55": [8.14, 7.61, 2.1], "O56": [1.34, 7.93, 8.83], "O57": [5.59, 1.83, 9.49], "O58": [9.43, 2.62, 5.8], "O59": [5.1, 4.12, 5.14], "O60": [5.49, 11.17, 4.68], "O61": [5.88, 7.73, 0.26], "O62": [5.42, 10.62, 7.65], "O63": [3.34, 3.02, 9.01], "O64": [6.24, 2.22, 3.41], "O65": [7.73, 0.83, 7.91], "O66": [9.6, 9.26, 8.29], "O67": [8.37, 7.79, 5.57], "O68": [8.86, 3.25, 8.81], "O69": [8.22, 0.63, 4.18], "O70": [10.38, 9.05, 2.5], "O71": [9.11, 6.4, 3.88], "O72": [7.87, 10.01, 6.6], "Ti73": [6.88, 0.27, 3.06], "Ti74": [0.61, 5.41, 10.81], "Ti75": [2.98, 2.71, 10.76], "Ti76": [8.49, 1.1, 5.98], "Ti77": [5.48, 0.38, 0.22], "Ti78": [4.95, 5.67, 3.89], "Ti79": [7.42, 7.51, 3.91], "Ti80": [9.43, 6.11, 5.74], "Ti81": [3.8, 7.49, 6.71], "Ti82": [4.58, 8.16, 1.65], "Ti83": [1.9, 1.37, 3.67], "Ti84": [1.07, 6.27, 8.04], "Ti85": [3.83, 9.94, 8.34], "Ti86": [7.85, 9.9, 8.75], "Ti87": [0.51, 3.39, 6.18], "Ti88": [2.47, 10.56, 0.81], "Ti89": [1.44, 9.22, 3.44], "Ti90": [6.04, 1.59, 7.64], "Ti91": [1.59, 10.61, 6.23], "Ti92": [5.01, 2.14, 4.78], "Ti93": [0.11, 8.61, 9.93], "Ti94": [6.15, 4.94, 6.49], "Ti95": [5.8, 7.1, 9.22], "Ti96": [2.7, 2.28, 7.46], "Ti97": [3.92, 4.97, 1.14], "Ti98": [9.79, -0.08, 1.13], "Ti99": [6.17, 9.84, 5.77], "Ti100": [9.58, 9.05, 6.4], "Ti101": [9.91, 3.35, 2.09], "Ti102": [5.78, 3.96, 9.72], "Ti103": [6.61, 3.27, 1.87], "Ti104": [2.11, 5.84, 4.5], "Ti105": [8.69, 4.97, 8.52], "Ti106": [7.34, 8.94, 0.95], "Ti107": [10.29, 2.3, 9.58], "Hf108": [10.1, 7.09, 2.41]}}, "gap_in_hse06_ev": 4.27, "gap_in_r2scan_ev": 3.01, "levels": [{"charges": "+1/0", "above_valence_edge_in_hse06_ev": 1.05, "below_conduction_edge_in_hse06_ev": 3.22, "above_valence_edge_in_r2scan_ev": 0.41, "notes_on_hse06": ["Here the spin changes on the atoms beside the Hf, and hardly on the Hf itself."]}, {"charges": "0/−1", "above_valence_edge_in_hse06_ev": 3.63, "below_conduction_edge_in_hse06_ev": 0.63, "above_valence_edge_in_r2scan_ev": 2.92, "notes_on_hse06": ["Here a carrier lies mainly on the film's atoms beyond the defect's first neighbours at charge −1, in a trap that the film has anyway or that the defect made."]}], "vertical_levels": [{"from_charge": "+1", "to_charge": "0", "above_valence_edge_in_hse06_ev": 2.61, "below_conduction_edge_in_hse06_ev": 1.65}], "states_in_hse06": [{"charge": "+1", "unpaired_electrons": 1, "carriers": "on or beside the defect", "lowest_of_the_charges_tried_at_fermi_levels": "below 1.05 eV", "formation_energy_in_r2scan_ev": -1.76, "correction_included_in_hse06_ev": 0.22, "bonds_of_the_added_Hf": "O at 2.02, O at 2.05, O at 2.09, O at 2.10, O at 2.12, O at 2.14 Å", "atoms_with_most_spin": [{"atom": "O71", "spin": 0.63, "from_the_added_atom_angstrom": 2.1, "bonds": "Ti at 1.94, Hf at 2.14, Ti at 2.23 Å"}, {"atom": "O67", "spin": 0.35, "from_the_added_atom_angstrom": 3.0, "bonds": "Ti at 1.96, Ti at 2.05, Ti at 2.06 Å"}], "other_minima": [{"uncorrected_energy_over_this_in_hse06_ev": 0.43, "unpaired_electrons": 1, "carriers": "some trapped elsewhere in the film"}, {"uncorrected_energy_over_this_in_hse06_ev": 0.91, "unpaired_electrons": 1}], "unpaired_electrons_tried_in_either_method": [1], "starts": {"HSE06": 3, "r²SCAN": 8}, "largest_force_ev_per_angstrom": 0.023, "relaxed_positions_of_atoms_that_moved_over_0.15_angstrom": {"O21": [10.07, 7.3, 6.93], "O51": [6.42, 6.19, 4.9], "O67": [8.74, 7.81, 5.03], "O70": [10.43, 9.19, 2.57], "O71": [8.89, 6.12, 3.91], "O72": [7.88, 9.77, 6.56], "Ti79": [7.2, 7.57, 3.84]}}, {"charge": "0", "unpaired_electrons": 0, "lowest_of_the_charges_tried_at_fermi_levels": "above 1.05 eV and below 3.63 eV", "formation_energy_in_r2scan_ev": -1.36, "bonds_of_the_added_Hf": "O at 2.04, O at 2.04, O at 2.05, O at 2.10, O at 2.11, O at 2.13 Å", "unpaired_electrons_tried_in_either_method": [0], "starts": {"HSE06": 2, "r²SCAN": 8}, "largest_force_ev_per_angstrom": 0.018, "relaxed_positions_of_atoms_that_moved_over_0.15_angstrom": {"O67": [8.47, 7.86, 5.44], "O71": [8.91, 6.22, 3.9]}}, {"charge": "−1", "unpaired_electrons": 1, "carriers": "some trapped elsewhere in the film", "lowest_of_the_charges_tried_at_fermi_levels": "above 3.63 eV", "formation_energy_in_r2scan_ev": 1.56, "correction_included_in_hse06_ev": -0.15, "bonds_of_the_added_Hf": "O at 2.05, O at 2.06, O at 2.08, O at 2.08, O at 2.09, O at 2.12 Å", "atoms_with_most_spin": [{"atom": "Ti89", "spin": 0.86, "from_the_added_atom_angstrom": 3.2, "bonds": "O at 1.91, O at 1.98, O at 2.07, O at 2.11, O at 2.14, O at 2.18 Å"}], "other_minima": [{"uncorrected_energy_over_this_in_hse06_ev": 0.13, "unpaired_electrons": 1}], "unpaired_electrons_tried_in_either_method": [1], "starts": {"HSE06": 2, "r²SCAN": 8}, "largest_force_ev_per_angstrom": 0.028, "relaxed_positions_of_atoms_that_moved_over_0.15_angstrom": {"O13": [1.42, 11.12, 2.4], "O21": [10.07, 7.26, 6.97], "O28": [9.76, 5.93, 9.51], "O34": [9.55, 1.45, 1.85], "O37": [1.25, 7.12, 3.64], "O44": [0.68, 9.06, 5.39], "O51": [6.41, 6.18, 4.92], "O67": [8.61, 7.9, 5.29], "O71": [8.85, 6.13, 3.88]}}]}